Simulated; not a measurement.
{"formula": "Tl3YCl6", "space_group": "C2", "property": "electric field gradients and quadrupole couplings", "method": {"name": "r²SCAN+rVV10", "program": "dft", "known_error": "In our tests on 74 crystals, 83 quadrupole couplings of various elements lay typically 10% from the measured ones, and within 25% four times in five, though small ones can be far off."}, "notes": ["The gradients are for atoms at rest. Vzz is the tensor's principal value of largest size. A coupling is the size of eQVzz/h, for the isotope's tabulated quadrupole moment Q (Stone, IAEA, INDC(NDS)-0833, 2021). A site's number counts its element's sites in the structure's order.", "Spin–orbit coupling is left out, which can move the gradients at and beside Tl. In our tests it moved some heavy elements' by next to nothing, and Bi's in Bi₂Se₃ by over half.", "We haven't compared a gradient at Tl1, Tl2 and Tl3 with measurement, so the known error doesn't cover it.", "The remaining notes are on the crystal's structure and ground state.", "The gap of a halide in r²SCAN+rVV10 is typically 25 to 35% too narrow, by our tests.", "With spin–orbit coupling a gap in r²SCAN+rVV10 is usually too narrow, so it needn't be nearer the real one than the gap without."], "caution": "Some of these results are doubtful; see the notes after them.", "values": {"sites": {"Tl1": {"Vzz_1e21_V_per_m2": 6.67, "asymmetry": 0.77}, "Tl2": {"Vzz_1e21_V_per_m2": 7.15, "asymmetry": 0.3}, "Tl3": {"Vzz_1e21_V_per_m2": 3.9, "asymmetry": 0.08}, "Y": {"Vzz_1e21_V_per_m2": 0.77, "asymmetry": 0.9}, "Cl1": {"Vzz_1e21_V_per_m2": -2.94, "asymmetry": 0.15, "Vzz_axis": "at 80° to its shortest bond (to Y)", "isotope": "35Cl", "quadrupole_coupling_size_MHz": 5.8, "highest_NQR_line_MHz": 2.91}, "Cl2": {"Vzz_1e21_V_per_m2": -1.97, "asymmetry": 0.11, "Vzz_axis": "at 79° to its shortest bond (to Y)", "isotope": "35Cl", "quadrupole_coupling_size_MHz": 3.89, "highest_NQR_line_MHz": 1.95}, "Cl3": {"Vzz_1e21_V_per_m2": 3.03, "asymmetry": 0.61, "Vzz_axis": "towards a neighbouring Y", "isotope": "35Cl", "quadrupole_coupling_size_MHz": 5.98, "highest_NQR_line_MHz": 3.17}}}, "structure": {"cell": {"a": 8.075, "b": 12.682, "c": 7.19, "beta": 109.36}, "sites": [["Tl", "2a", 0, 0, 0], ["Tl", "2a", 0, 0.3069, 0], ["Tl", "2b", 0, 0.8402, 0.5], ["Y", "2a", 0, 0.6482, 0], ["Cl", "4c", 0.1829, 0.6514, 0.7558], ["Cl", "4c", 0.2087, 0.7981, 0.21], ["Cl", "4c", 0.2107, 0.5015, 0.2124]], "relaxed_in": "r²SCAN+rVV10", "starting_structure": "a calculated one, made by putting other elements into a structure from the Materials Project or the Crystallography Open Database and relaxing it with the learned potential PET-OMat"}, "ground_state": {"method": "r²SCAN+rVV10", "program": "dft", "energy_above_hull_meV_per_atom": 76, "magnetic_order": "none"}, "notes_on_the_results": {"notes": ["By Löwdin's projections, Cl1's p orbital along the axis of Vzz holds 1.86 electrons, and the two across it 1.80 each on average; Cl2's p orbital along the axis of Vzz holds 1.85 electrons, and the two across it 1.80 each on average; Cl3's p orbital along the axis of Vzz holds 1.78 electrons, and the two across it 1.84 each on average. These counts move charge from anions to cations, so they compare only between sites with like neighbours, and to about 0.03 electron. In our tests an imbalance of under 0.2 electron followed the gradient poorly.", "Where the asymmetry is near 1, Vzz's sign and axis say little.", "The remaining notes are on the crystal's structure and ground state.", "Another structure of this formula, one built by analogy with a form of K₃YCl₆, in space group P2_1/c, lies 61 meV per atom below the crystal."]}, "run_times": {"this_property": ["r²SCAN+rVV10 single point with electric field gradients (10 atoms, 120 k-points): 16 s on 16 vCPUs (Intel Xeon).", "r²SCAN+rVV10 single point (10 atoms, 120 k-points): 18 s on 16 vCPUs (Intel Xeon).", "Together these used 9.1 vCPU-minutes."]}}